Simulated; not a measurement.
{"formula": "Y2SnSe4", "space_group": "Cmcm", "property": "relaxed structure and formation energy", "method": {"name": "r²SCAN+rVV10", "program": "dft"}, "notes": ["A learned potential took the relaxation's first steps, and DFT finished it. No distortion of lower symmetry was looked for, except any that an order of spins or orbitals brings, so the crystal may be unstable against one.", "The values with spin–orbit coupling rest on a further run, with no atom moved. All the others leave it out.", "The hull is built from a list of measured and predicted phases of these elements, in the same method. Most of those were relaxed by a learned potential and then loosely by DFT, which in a few left the potential's cell as it was.", "In our tests the cohesive energies of 22 transition metals missed by 0.4 eV per atom on average, and a compound carries its elements' errors in proportion.", "A label such as Se1 counts that element's sites, in the structure's order.", "The formation energy is relative to hcp Y (ferromagnetic in r²SCAN+rVV10, unlike the real metal; the moments lower that metal by about 40 meV per Y atom), grey Sn and trigonal Se.", "Our list of phases has no other structure of this formula, so none was compared.", "The gap in r²SCAN+rVV10 is typically 20 to 30% too narrow, by our tests."], "values": {"formation_energy_eV_per_atom": -1.665, "energy_above_hull_meV_per_atom": 38, "cohesive_energy_eV_per_atom": 4.94, "band_gap_eV": 1.17, "gap_is_direct": false, "least_direct_gap_eV": 1.66, "density_g_per_cm3": 5.33, "volume_Å3_per_atom": 27.28, "magnetic_order": "none", "formation_energy_with_spin_orbit_eV_per_atom": -1.66, "band_gap_with_spin_orbit_eV": 1.15, "least_direct_gap_with_spin_orbit_eV": 1.63, "dimensions_of_bonding": 3, "is_polar": false, "nearest_neighbours_Å": {"Y–Se": 2.81, "Sn–Se": 2.83}, "neighbours": {"Y": "6 Se at 2.81 to 2.90 Å [YSe₆ octahedron]", "Sn": "6 Se (2 at 2.83 and 4 at 3.24 Å, the nearest two 92° apart) [2 more Se at 3.75 Å]", "Se1": "4 Y at 2.90 Å", "Se2": "2 Sn at 2.83 Å and 2 Y at 2.85 Å", "Se3": "3 Y (2 at 2.81 and 1 at 2.84 Å) and 2 Sn at 3.24 Å"}, "lowest_mixture_of_other_formulas": [{"formula": "Y2Se3", "space_group": "Fddd", "share_of_atoms": 0.714, "formation_energy_eV_per_atom": -2.192, "structure_is_from": "the Materials Project"}, {"formula": "SnSe", "space_group": "Pnma", "share_of_atoms": 0.286, "formation_energy_eV_per_atom": -0.478, "structure_is_from": "the Materials Project"}], "energy_above_that_mixture_meV_per_atom": 38}, "structure": {"cell": {"a": 4.073, "b": 13.429, "c": 13.965}, "sites": [["Y", "8f", 0, 0.3629, 0.066], ["Sn", "4c", 0, 0.1016, 0.25], ["Se", "4a", 0, 0, 0], ["Se", "4c", 0, 0.455, 0.25], ["Se", "8f", 0, 0.2711, 0.6174]], "relaxed_in": "r²SCAN+rVV10", "before_relaxation": {"source": "a calculated one from the Alexandria database", "space_group": "Cmcm", "cell": {"a": 4.101, "b": 13.564, "c": 14.116}, "sites": [["Y", "8f", 0, 0.3628, 0.0656], ["Sn", "4c", 0, 0.1008, 0.25], ["Se", "4a", 0, 0, 0], ["Se", "4c", 0, 0.454, 0.25], ["Se", "8f", 0, 0.2708, 0.617]]}}, "notes_on_the_results": {"notes": ["Through its 6 Se, Y shares edges with 5 Y and 1 Sn, and corners with 3 Y (Y–Se–Y 129 to 180°) and 6 Sn. Through its 6 Se, Sn shares faces with 2 Sn, edges with 2 Y, and corners with 12 Y.", "No moments survive from a start with parallel spins.", "The band gap is indirect, from Γ to the zone-boundary point k = (0, 1, 0). The least direct gap lies at a point near k = (0, 0.84, 0). Here k is in the reciprocal axes of the conventional cell."], "on_the_method": {"known_error": "On compounds with a large volume per atom in our tests, it missed measured formation enthalpies by 0.06 eV per atom and volumes by 1.7% on average. Its competing phases and elements may have used any of our builds. Put on one zero, their energies agreed within 0.13 meV per atom in nine of ten, but about one magnetic run in fifty ended in another state."}}, "run_times": {"relaxation_and_ground_state": ["The learned potential PET-MAD, first guess at the structure, which DFT may not use (14 atoms): 10 s on 4 vCPUs (AMD EPYC).", "r²SCAN+rVV10 single point, 3 runs (14 atoms): from 10 s (20 k-points) to 24 s (96 k-points) on 4 vCPUs (AMD EPYC), summing to 54 s.", "r²SCAN+rVV10 relaxation (14 atoms, 24 k-points, 6 steps): 11 s on 16 vCPUs (AMD EPYC).", "r²SCAN+rVV10 single point with band energies (14 atoms, 24 k-points, bands at 60 k-points): 11 s on 16 vCPUs (AMD EPYC).", "r²SCAN+rVV10 single point with band energies, 2 runs (14 atoms, 24 k-points): 13 s (bands at 11 k-points) and 15 s (bands at 10 k-points) on 4 vCPUs (AMD EPYC).", "r²SCAN+rVV10+SOC single point with band energies (14 atoms, 20 k-points, bands at 10 k-points): 17 s on 16 vCPUs (AMD EPYC).", "Together these used 17 vCPU-minutes."]}}